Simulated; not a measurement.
{"material": "amorphous Sn₄₂Mg₃₀Zr₂₀Zn₈ oxide", "nominal_atomic_percent": {"Mg": 11.45, "O": 61.83, "Sn": 16.03, "Zn": 3.05, "Zr": 7.63}, "how_its_cells_were_made": "The learned potential PET-MAD-S 1.6 cooled 6 melts of about 100 atoms (starting temperature 3300 to 3700 K) at 72 to 240 K/ps, with its pressure corrected to DFT's, to 45% of their starting temperature, and then to 300 K in a few ps. VASP, in r²SCAN+rVV10 without spin, then relaxed each glass's atoms and volume at 0 K. Springs kept the hot anions from pairing. So fast a quench leaves more disorder than a real glass has, and the composition may really crystallise or unmix.", "cell": "Number 5 of 6. One cell's values scatter about the glass's.", "atoms_in_the_cell": {"Mg": 11, "O": 60, "Sn": 16, "Zn": 3, "Zr": 7}, "structure": {"method": "A learned potential's quench, last relaxed in r²SCAN+rVV10 by our DFT code.", "cubic_cell_side_angstrom": 10.707, "positions_angstrom": {"Mg": [[1.53, 9.17, 4.81], [4.23, 1.57, 7.74], [3.92, 0.02, 10.3], [3.69, 8.94, 2.03], [9.81, 9.92, 6.16], [6.92, 8.7, 0.9], [9.63, 6.55, 0.93], [2.59, 4.65, 4.78], [7.77, 6.48, 3.41], [1.34, 10.55, 1.75], [8.54, 1.99, 8.03]], "O": [[2.58, 9.57, 0.48], [10.52, 5.64, 6.98], [4.65, 3.1, 8.84], [8.43, 10.25, 4.74], [8.76, 6.37, 5.03], [7.33, 6.03, 7.61], [0.33, 7.08, 8.96], [1.71, 1.78, 1.51], [4.52, 1.65, 0.63], [9.56, 3.33, 5.26], [4.16, 1.85, 3.21], [9.05, 3.82, 8.04], [2.72, 0.79, 8.81], [0.49, 8.54, 6.41], [0.38, 9.7, 9.47], [5.04, 10.6, 8.58], [3.43, 7.08, 2.47], [4.23, 4.38, 5.89], [2.57, 10.08, 3.26], [8.15, 9.84, 10.06], [3.98, 4.38, 3.34], [5.98, 8.25, 8.87], [6.94, 2.23, 1.3], [6.06, 9.38, 6.37], [8.62, 9.05, 7.51], [8.46, 7.15, 10.15], [4.75, 1.57, 5.8], [9.42, 2.6, 1.74], [0.58, 7.56, 1.03], [7.39, 1.6, 9.62], [4.99, 5.71, 8.7], [5.91, 6.93, 3.73], [0.96, 2.79, 7.65], [1.77, 3.53, 10.04], [4.42, 7.25, 6.28], [6.48, 4.52, 2.91], [6.7, 1.86, 3.97], [0.93, 0.41, 5.13], [6.0, 6.87, 0.74], [2.15, 5.25, 8.01], [10.26, 1.79, 10.14], [1.63, 4.36, 2.09], [5.33, 10.17, 3.9], [7.12, 4.47, 10.53], [7.58, 10.55, 1.97], [9.06, 5.41, 2.36], [10.2, 4.77, 10.61], [2.76, 6.39, 10.56], [10.12, 10.57, 1.6], [6.79, 4.28, 5.78], [8.29, 7.96, 2.16], [2.09, 2.7, 4.92], [10.08, 0.86, 7.28], [5.2, 9.81, 1.09], [1.64, 6.36, 5.05], [7.27, 0.91, 7.08], [4.43, 4.31, 0.72], [2.72, 8.19, 8.35], [3.25, 9.83, 5.97], [10.68, 8.61, 3.78]], "Sn": [[8.71, 4.88, 6.33], [5.43, 3.33, 4.55], [6.6, 0.36, 5.3], [1.72, 8.1, 10.15], [7.97, 3.98, 1.69], [9.13, 9.53, 2.99], [4.35, 8.92, 7.48], [5.91, 2.84, 10.31], [6.99, 9.99, 8.31], [3.26, 3.05, 1.85], [6.68, 6.38, 9.57], [9.55, 8.46, 9.12], [5.0, 5.88, 2.23], [5.53, 5.62, 6.74], [0.41, 3.24, 0.87], [0.33, 2.2, 5.81]], "Zn": [[10.51, 6.87, 4.62], [1.86, 6.25, 1.71], [5.28, 8.34, 4.75]], "Zr": [[5.71, 0.7, 2.23], [0.82, 0.97, 8.79], [0.2, 4.49, 8.67], [3.33, 4.77, 9.52], [1.46, 6.95, 7.01], [8.64, 0.95, 0.55], [3.06, 0.77, 4.7]]}}, "density": {"method": "The volume that VASP's r²SCAN+rVV10 gave after the learned potential's quench.", "known_error": "It was 4% from the measured density (root mean square) in 45 oxide glasses and dense films.", "g_per_cm3": 5.36}, "thermal_conductivity": {"method": "Calculated by the harmonic theory of Allen and Feldman, in r²SCAN+rVV10 without spin, by our plane-wave PAW DFT code. That relaxed the cell's atoms again at its volume, to 0.003 eV/Å, and found its force constants by perturbation theory, at 500 eV and Γ. They were interpolated to 4×4×4 wavevectors, with the long-ranged forces of the Born charges. A mode's diffusivity sums its couplings to the others by the heat flux, and we gave that sum's delta function a Gaussian's standard deviation of 1.2 meV, which is four spacings of the lower half of the modes. The modes have Bose–Einstein statistics, and the structure is frozen at every temperature. Anharmonicity, the long free paths of sound waves, any electrons' heat and a film's interfaces are left out.", "known_error": "It usually reads low, and it failed its check on films. For about 55 bulk oxide glasses at room temperature, it gave a median 0.8 of the measured value, and 0.65 to 1.1 for eight in ten. About a quarter of those were measured as diffusivities, which we multiplied by our own heat capacities. For 19 oxide and nitride films the median was 0.8 too, but that range was 0.5 to 1.6, and it predicted the changes between one laboratory's films no better than assuming none. In–Zn and In–Ga–Zn oxides read 0.45 to 0.75, and no oxide of Hf or Zr could be checked. Other temperatures are nearly unchecked, and the cold values can be much lower still, as Si₃N₄'s was at 100 K.", "at_300_k_w_per_m_k": 0.849, "along_x_y_and_z_at_300_k_w_per_m_k": [0.894, 0.832, 0.819], "by_temperature_w_per_m_k": {"100 K": 0.423, "150 K": 0.59, "200 K": 0.708, "250 K": 0.791, "300 K": 0.849, "400 K": 0.919, "500 K": 0.958, "600 K": 0.981}}, "dielectric_response": {"method": "Perturbation theory in r²SCAN+rVV10 by our DFT code, on a shifted 2×2×2 mesh, with the ions' part from the harmonic modes at Γ. One soft mode can dominate that part in a cell.", "known_error": "These weren't themselves checked against measurements. In 356 oxide cells both constants were a median 2% above those of a method in VASP, whose static constant erred by about 25% against measured oxides. That one was 1.6 to 1.8 times too high for five of nine films with much La or Zr, and only 0.4 to 0.6 of the four highest measured constants, those of Nb₂O₅, SrTa₂O₆, LaLuO₃ and a bismuth borate.", "electronic_dielectric_constant": 3.85, "static_dielectric_constant": 14.8, "mean_born_charges_e": {"Mg": 2.13, "O": -2.1, "Sn": 3.95, "Zn": 2.1, "Zr": 4.74}}, "notes_on_the_results": {"remarks": ["1 of the 6 melts showed Bragg peaks at first, and ended amorphous only when cooled again, faster."]}, "run_times": ["r²SCAN+rVV10 relaxation, perturbation theory with a field and Allen–Feldman sums in our DFT code (97 atoms): 549 s on 16 vCPUs (AMD EPYC)."]}